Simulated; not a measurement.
{"formula": "CoPtSb6", "space_group": "C2/m", "property": "plasma frequency and Fermi velocity", "method": {"name": "r²SCAN+rVV10", "program": "The DFT code and BoltzTraP2 26.3.1", "known_error": "In our tests on 28 metals, its plasma frequencies missed the measured ones by 13% in the median and were mostly too high, most of all in the magnets Fe and FeSn, at 1.7 and 2.6 times the measured."}, "notes": ["BoltzTraP2 interpolated the bands from 2858 irreducible k-points. The sums over the Fermi surface are at 300 K, without spin–orbit coupling. The plasma frequency is Drude's, unscreened. All electrons are taken to have one mean free path λ, which isn't calculated. Correlations that make electrons heavier are left out.", "These are the figures of the magnetic order that is given, and can change much with that order.", "The remaining notes are on the crystal's structure and ground state.", "r²SCAN puts the magnetic metals Cr, Fe and Co too low in energy beside many of their compounds, so one that has been made can seem unstable, most of all where that element is among its competing phases.", "r²SCAN+rVV10 can give a metal moments that are too large, or that the real one lacks, and can choose the wrong order."], "structure": {"cell": {"a": 13.071, "b": 9.245, "c": 9.251, "beta": 134.93}, "sites": [["Co", "4e", 0.25, 0.25, 0], ["Pt", "4f", 0.25, 0.25, 0.5], ["Sb", "4i", 0.1501, 0, 0.3022], ["Sb", "4i", 0.1603, 0, 0.9899], ["Sb", "8j", 0.0091, 0.3385, 0.6644], ["Sb", "8j", 0.1612, 0.3444, 0.1522]], "relaxed_in": "r²SCAN+rVV10", "starting_structure": "a calculated one from the Alexandria database"}, "values": {"plasma_frequency_eV": 2.52, "rms_fermi_velocity_1e5_m_per_s": 3.81, "resistivity_times_mean_free_path_1e-16_ohm_m2": 33.0, "lowest_plasma_frequency_eV": 2.45, "highest_plasma_frequency_eV": 2.62, "resistivity_times_mean_free_path_along_best_axis_1e-16_ohm_m2": 31.0, "resistivity_times_mean_free_path_along_worst_axis_1e-16_ohm_m2": 34.2, "spin_polarisation_of_current_percent": 74}, "ground_state": {"method": "r²SCAN+rVV10", "program": "dft", "energy_above_hull_meV_per_atom": 51, "magnetic_order": "ferromagnetic"}, "notes_on_the_results": {"notes": ["The plasma frequency is 2.62 eV at 17° from a, 2.48 at 17° from the normal to the ab plane and 2.45 along b, with a root mean square of 2.52.", "The resistivity times λ is 31.0 × 10⁻¹⁶ Ω m² at 18° from the normal to the bc plane, 34.1 at 18° from c and 34.2 along b, with a harmonic mean of 33.0.", "The mean plasma frequency is 2.35 eV for the majority spin and 0.90 eV for the minority spin, which add in squares. In these sums the two spins have 0.28 and 0.14 states per eV and atom, with root-mean-square velocities of 4.34 and 2.39 × 10⁵ m/s. With one relaxation time, the current's spin polarisation is 74%, in favour of the majority spin."]}, "run_times": {"this_property": ["r²SCAN+rVV10 single point with band energies, 14 runs (16 atoms, 6×6×6 k-mesh, spin-polarised): from 40 s (bands at 57 k-points) to 4.1 min (bands at 531 k-points) on 16 vCPUs, summing to 28 min.", "BoltzTraP2, band interpolation and Boltzmann transport, 5 runs (16 atoms, 12 bands): from 3 s (57 irreducible k-points) to 55 s (2,858 irreducible k-points) on 4 vCPUs (AMD EPYC), summing to 78 s.", "Together these used 7.5 vCPU-hours."]}}